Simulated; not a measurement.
{"formula": "Zr4IrGa", "space_group": "I422", "property": "Mössbauer parameters", "of": {"nucleus": "193Ir"}, "method": {"name": "r²SCAN", "program": "dft", "known_error": "These runs use's own PAW data, which differ from the ground state's."}, "notes": ["Spin–orbit coupling is left out, which can move the gradients at and beside Ir. In our tests it moved some heavy elements' by next to nothing, and Bi's in Bi₂Se₃ by over half."], "caution": "The crystal's structure or ground state is in some doubt; see the notes after the results.", "values": {"sites": {"Ir": {"isomer_shift_mm_per_s": 2.2, "quadrupole_splitting_mm_per_s": -0.64, "Vzz_1e21_V_per_m2": -4.12, "asymmetry": 0, "Vzz_axis": "along c (towards a neighbouring Ga)"}}}, "structure": {"cell": {"a": 6.669, "c": 5.409}, "sites": [["Zr", "8j", 0.1602, 0.6602, 0.25], ["Ir", "2a", 0, 0, 0], ["Ga", "2b", 0, 0, 0.5]], "relaxed_in": "r²SCAN", "starting_structure": "a calculated one from the Alexandria database"}, "ground_state": {"method": "r²SCAN", "program": "dft", "energy_above_hull_meV_per_atom": 53, "magnetic_order": "none"}, "notes_on_the_results": {"notes": ["The parameters are for atoms at rest. Velocities are for the γ ray of 73 keV. The splitting has the sign of eQVzz, for the ground level's tabulated quadrupole moment Q of +751 mb (Stone, IAEA, INDC(NDS)-0833, 2021).", "At Ir, a coarser mesh of k-points changes the quadrupole splitting by 0.05 mm/s.", "By Löwdin's projections in the DFT code, Ir's d orbitals hold 8.02 electrons, and dxy + dx²−y² − (dxz + dyz)/2 − dz² is +0.05, with z along the axis of Vzz. These counts move charge from anions to cations, so they compare only between sites with like neighbours, and to about 0.03 electron. A positive imbalance makes Vzz more positive, but uneven p orbitals, which aren't counted, often outweigh it.", "The isomer shift is against Ir metal, from the density at the nucleus by a straight line that is fitted to the measured shifts of 7 sites. So few sites make the known error itself unsure, and five of them are complex ions, which we calculated in salts of our own choice.", "The remaining notes are on the crystal's structure and ground state.", "Another structure of this formula, one from Alexandria in space group P4/mcc, lies 11 meV per atom below the crystal."]}, "run_times": {"this_property": ["r²SCAN single point with electric field gradients (6 atoms, 15×15×15 k-mesh): 61 s on 4 vCPUs (Intel Xeon).", "r²SCAN single point with electric field gradients on a coarser k-mesh as a check (6 atoms, 1,536 k-points): 50 s on 4 vCPUs (Intel Xeon).", "r²SCAN single point (6 atoms, 9×9×9 k-mesh): 41 s on 4 vCPUs (Intel Xeon).", "Together these used 10 vCPU-minutes."]}}